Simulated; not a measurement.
{"formula": "CePt4P2", "space_group": "Pnma", "property": "electric field gradients and quadrupole couplings", "method": {"name": "r²SCAN", "program": "dft", "known_error": "In our tests on 74 crystals, none a known magnet or with a U, 83 quadrupole couplings lay typically 10% from the measured ones, but small ones can be far off, and in four salts with nearly degenerate d orbitals Fe's Mössbauer splittings were mostly 1.6 to 3 times too large."}, "notes": ["The gradients are for atoms at rest. Vzz is the tensor's principal value of largest size. A site's number counts its element's sites in the structure's order.", "Spin–orbit coupling is left out, which can move the gradients at and beside Ce and Pt. In our tests it moved some heavy elements' by next to nothing, and Bi's in Bi₂Se₃ by over half.", "The gradients are those of the magnetic state, whose order, uneven filling of the orbitals or slight distortion can give a site a gradient or an asymmetry that the structure's symmetry forbids. Where it makes a site's atoms differ, the largest is given.", "The remaining notes are on the crystal's structure and ground state.", "r²SCAN leaves the 4f electron of trivalent Ce at the Fermi level, which can make an insulator a metal. A partly filled 4f shell has several states in r²SCAN, and a calculation can end in one that is up to 0.1 eV per atom above the lowest.", "r²SCAN can give a metal moments that are too large, or that the real one lacks, and can choose the wrong order."], "caution": "Some of these results are doubtful; see the notes after them.", "values": {"sites": {"Ce": {"Vzz_1e21_V_per_m2": null}, "Pt1": {"Vzz_1e21_V_per_m2": null}, "Pt2": {"Vzz_1e21_V_per_m2": null}, "Pt3": {"Vzz_1e21_V_per_m2": null}, "Pt4": {"Vzz_1e21_V_per_m2": null}, "P1": {"Vzz_1e21_V_per_m2": -0.4, "asymmetry": 0.84, "Vzz_axis": "towards a neighbouring Pt"}, "P2": {"Vzz_1e21_V_per_m2": 0.85, "asymmetry": 0.0, "Vzz_axis": "at 80° to its shortest bond (to Pt)"}}}, "structure": {"cell": {"a": 7.344, "b": 4.17, "c": 15.636}, "sites": [["Ce", "4c", 0.1532, 0.25, 0.1804], ["Pt", "4c", 0.015, 0.25, 0.6816], ["Pt", "4c", 0.0248, 0.25, 0.9416], ["Pt", "4c", 0.2455, 0.25, 0.374], ["Pt", "4c", 0.3719, 0.25, -0.0033], ["P", "4c", 0.1852, 0.25, 0.8072], ["P", "4c", 0.2071, 0.25, 0.5558]], "relaxed_in": "r²SCAN", "starting_structure": "a measured one from the Crystallography Open Database"}, "ground_state": {"method": "r²SCAN", "program": "dft", "energy_above_hull_meV_per_atom": 15, "magnetic_order": "antiferromagnetic", "kind_of_order_is_decided_in_this_method": false}, "notes_on_the_results": {"notes": ["In 10²¹ V/m², Vzz comes out as −4.9 (asymmetry 0.24) at Ce. That isn't given as a value, since the f shell may be partly filled, and this calculation can't be relied on for which of its orbitals are filled.", "In 10²¹ V/m², Vzz comes out as +17.3 (asymmetry 0.36) at Pt1, −8.86 (asymmetry 0.43) at Pt2, −9.85 (asymmetry 0.67) at Pt3 and −11.1 (asymmetry 0.94) at Pt4. That isn't given as a value, since it's what is left of large parts that cancel, on which our codes have disagreed.", "At P1, a coarser mesh of k-points changes the gradient by 7%.", "At P2, a coarser mesh of k-points changes the gradient by 7%.", "By Löwdin's projections, P1's p orbital along the axis of Vzz holds 1.23 electrons, and the two across it 1.20 each on average; P2's p orbital along the axis of Vzz holds 1.23 electrons, and the two across it 1.22 each on average. These counts move charge from anions to cations, so they compare only between sites with like neighbours, and to about 0.03 electron. In our tests an imbalance of under 0.2 electron followed the gradient poorly.", "Where the asymmetry is near 1, Vzz's sign and axis say little.", "The remaining notes are on the crystal's structure and ground state.", "The magnetic order is undecided, since the lowest states are too close to rank with confidence."]}, "run_times": {"this_property": ["r²SCAN single point with electric field gradients, 2 runs (28 atoms, spin-polarised): 4.3 min (112 k-points) and 7.2 min (216 k-points) on 16 vCPUs (AMD EPYC).", "r²SCAN single point (28 atoms, 180 k-points, spin-polarised): 11 min on 16 vCPUs (AMD EPYC).", "Together these used 6.0 vCPU-hours."]}}